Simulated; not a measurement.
{"material": "amorphous Si₆₁Li₂₅B₁₄ oxide", "nominal_atomic_percent": {"B": 5.48, "Li": 9.78, "O": 60.86, "Si": 23.87}, "how_its_cells_were_made": "The learned potential PET-MAD-S 1.6 cooled 6 melts of about 100 atoms (starting temperature 4100 to 4500 K) at 110 to 120 K/ps, with its pressure corrected to DFT's, to 45% of their starting temperature, and then to 300 K in a few ps. VASP, in r²SCAN+rVV10 without spin, then relaxed each glass's atoms and volume at 0 K. Springs kept the hot anions from pairing. So fast a quench leaves more disorder than a real glass has, and the composition may really crystallise or unmix.", "cell": "Number 6 of 6. One cell's values scatter about the glass's.", "atoms_in_the_cell": {"B": 6, "Li": 10, "O": 62, "Si": 24}, "structure": {"method": "A learned potential's quench, last relaxed in r²SCAN+rVV10 by our DFT code.", "cubic_cell_side_angstrom": 11.138, "positions_angstrom": {"B": [[2.21, 0.76, 3.0], [10.84, 10.71, 7.2], [9.25, 10.18, 9.07], [5.96, 4.72, 1.48], [4.57, 4.24, 8.95], [6.09, 0.17, 0.23]], "Li": [[6.6, 2.19, 1.76], [8.42, 3.23, 3.76], [10.4, 7.64, 3.11], [0.49, 7.08, 1.1], [10.81, 6.92, 6.2], [5.62, 8.06, 3.47], [4.18, 6.98, 5.34], [11.1, 4.53, 2.91], [1.31, 8.54, 5.55], [7.79, 2.09, 6.41]], "O": [[8.82, 3.3, 5.59], [8.12, 10.85, 8.63], [7.0, 3.93, 1.08], [2.4, 5.3, 0.53], [6.93, 1.04, 10.7], [2.45, 3.47, 2.39], [3.34, 5.92, 2.86], [5.68, 10.18, 10.74], [2.2, 5.0, 7.08], [8.54, 6.01, 0.82], [3.41, 0.75, 2.37], [7.8, 7.89, 2.63], [6.63, 6.79, 7.47], [1.09, 0.18, 2.47], [1.03, 2.66, 6.78], [3.88, 6.91, 7.34], [6.7, 7.87, 0.22], [4.2, 3.08, 4.4], [5.03, 3.37, 8.02], [4.03, 8.23, 0.26], [1.71, 4.06, 4.7], [1.2, 7.51, 7.13], [1.79, 1.52, 8.98], [10.24, 8.25, 1.26], [9.97, 10.51, 6.17], [5.88, 2.0, 6.07], [2.17, 6.22, 9.3], [0.98, 0.05, 6.94], [9.14, 9.33, 10.12], [8.37, 10.15, 1.36], [2.01, 7.99, 1.89], [6.7, 2.53, 3.57], [2.21, 10.18, 0.41], [6.11, 7.13, 4.97], [8.97, 3.83, 10.61], [0.64, 6.26, 2.97], [10.87, 4.95, 6.11], [6.24, 9.87, 2.97], [2.02, 1.53, 4.14], [5.14, 5.47, 9.15], [4.72, 4.19, 1.37], [5.29, 8.15, 9.16], [8.51, 5.95, 5.96], [3.49, 3.88, 9.7], [7.89, 2.29, 8.61], [5.05, 0.52, 4.17], [10.4, 2.14, 9.32], [3.97, 9.54, 2.47], [9.29, 4.34, 8.04], [0.96, 3.89, 10.01], [5.66, 0.58, 1.44], [3.42, 1.39, 7.0], [8.72, 9.97, 3.98], [2.55, 7.63, 4.55], [10.47, 10.38, 8.48], [8.18, 8.49, 6.09], [6.16, 6.0, 1.92], [10.72, 10.73, 0.38], [9.45, 3.9, 2.19], [10.56, 8.27, 4.91], [5.71, 0.85, 8.35], [1.08, 1.6, 0.25]], "Si": [[2.66, 3.0, 3.94], [7.31, 7.09, 6.02], [1.15, 4.16, 6.21], [9.16, 3.19, 9.16], [1.82, 1.37, 7.38], [8.6, 4.38, 0.95], [1.02, 0.08, 0.85], [7.78, 9.55, 2.74], [7.37, 6.96, 1.37], [5.43, 8.59, 10.69], [9.66, 9.52, 0.53], [4.84, 10.94, 2.71], [7.16, 0.91, 9.09], [2.28, 6.53, 7.68], [3.03, 9.05, 1.25], [3.25, 4.73, 1.78], [5.25, 6.82, 8.26], [2.08, 6.95, 3.2], [9.38, 9.27, 5.29], [0.76, 2.27, 9.96], [9.27, 4.57, 6.4], [4.92, 1.88, 7.38], [5.49, 2.05, 4.46], [2.25, 4.85, 10.13]]}}, "density": {"method": "The volume that VASP's r²SCAN+rVV10 gave after the learned potential's quench.", "known_error": "It was 4% from the measured density (root mean square) in 45 oxide glasses and dense films.", "g_per_cm3": 2.16}, "thermal_conductivity": {"method": "Calculated by the harmonic theory of Allen and Feldman, in r²SCAN+rVV10 without spin, by our plane-wave PAW DFT code. That relaxed the cell's atoms again at its volume, to 0.003 eV/Å, and found its force constants by perturbation theory, at 500 eV and Γ. They were interpolated to 4×4×4 wavevectors, with the long-ranged forces of the Born charges. A mode's diffusivity sums its couplings to the others by the heat flux, and we gave that sum's delta function a Gaussian's standard deviation of 1.5 meV, which is four spacings of the lower half of the modes. The modes have Bose–Einstein statistics, and the structure is frozen at every temperature. Anharmonicity, the long free paths of sound waves, any electrons' heat and a film's interfaces are left out.", "known_error": "It usually reads low, and it failed its check on films. For about 55 bulk oxide glasses at room temperature, it gave a median 0.8 of the measured value, and 0.65 to 1.1 for eight in ten. About a quarter of those were measured as diffusivities, which we multiplied by our own heat capacities. For 19 oxide and nitride films the median was 0.8 too, but that range was 0.5 to 1.6, and it predicted the changes between one laboratory's films no better than assuming none. In–Zn and In–Ga–Zn oxides read 0.45 to 0.75, and no oxide of Hf or Zr could be checked. Other temperatures are nearly unchecked, and the cold values can be much lower still, as Si₃N₄'s was at 100 K.", "at_300_k_w_per_m_k": 0.876, "along_x_y_and_z_at_300_k_w_per_m_k": [0.986, 0.742, 0.901], "by_temperature_w_per_m_k": {"100 K": 0.428, "150 K": 0.598, "200 K": 0.72, "250 K": 0.81, "300 K": 0.876, "400 K": 0.968, "500 K": 1.03, "600 K": 1.06}}, "dielectric_response": {"method": "Perturbation theory in r²SCAN+rVV10 by our DFT code, on a shifted 2×2×2 mesh, with the ions' part from the harmonic modes at Γ. One soft mode can dominate that part in a cell.", "known_error": "These weren't themselves checked against measurements. In 356 oxide cells both constants were a median 2% above those of a method in VASP, whose static constant erred by about 25% against measured oxides. That one was 1.6 to 1.8 times too high for five of nine films with much La or Zr, and only 0.4 to 0.6 of the four highest measured constants, those of Nb₂O₅, SrTa₂O₆, LaLuO₃ and a bismuth borate.", "electronic_dielectric_constant": 2.2, "static_dielectric_constant": 4.67, "mean_born_charges_e": {"B": 2.19, "Li": 1.03, "O": -1.6, "Si": 3.16}}, "run_times": ["r²SCAN+rVV10 relaxation, perturbation theory with a field and Allen–Feldman sums in our DFT code (102 atoms): 429 s on 16 vCPUs (AMD EPYC)."]}